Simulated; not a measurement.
{"formula": "AgCuIn2S4", "space_group": "I-4", "property": "vacancy", "of": {"defect": "S vacancy", "charge": 0}, "method": {"name": "r²SCAN supercell, relaxed in a fixed cell", "program": "dft", "known_error": "In 25 pure metals the vacancy's energy was 0.3 eV from the measured one on average and up to 1.1 eV off, and five vacancies other than O's in compounds with a gap were 0.2 to 1.1 eV too low; no alloy or metallic compound was checked, and of magnetic compounds only two oxides, whose O vacancies were 0.3 and 0.9 eV too high."}, "notes": ["It is in a supercell of 64 atoms that repeats every 11.3 Å.", "In the compound the chemical potential of S is at most its element's, and wherever it is lower, the vacancy costs less by as much.", "Only the neutral defect was calculated, though in a crystal with a gap a charged one may cost less.", "The remaining notes are on the crystal's structure and ground state.", "r²SCAN puts Cu's and Ag's filled d levels too high, so such a compound's gap is typically 0.6 to 1.1 eV too narrow, and can close."], "structure": {"cell": {"a": 5.671, "c": 11.362}, "sites": [["Ag", "2a", 0, 0, 0], ["Cu", "2c", 0, 0.5, 0.25], ["In", "2b", 0, 0, 0.5], ["In", "2d", 0, 0.5, 0.75], ["S", "8g", 0.2318, 0.2588, 0.3668]], "relaxed_in": "r²SCAN", "starting_structure": "a calculated one from the Materials Project"}, "values": {"formation_energy_with_its_atom_put_in_its_element_eV": 2.01, "the_same_with_no_atom_moved_eV": 3.25, "element_as": "orthorhombic S₈ (space group Fddd)", "change_of_net_moment_muB": 0.0}, "ground_state": {"method": "r²SCAN", "program": "dft", "energy_above_hull_meV_per_atom": 6, "magnetic_order": "none"}, "notes_on_the_results": {"notes": ["Relaxing moves the nearest atoms: 1 Cu by 0.63 Å outwards; 2 In by 0.41 Å inwards; 1 Ag by 0.86 Å inwards. The distances that shorten by 0.4 Å or more, to under 3.6 Å, are 2 Ag–In from 4.01 to 2.87 Å, 1 In–In from 4.01 to 3.30 Å, 1 Ag–Cu from 4.01 to 3.54 Å and 1 Cu–In from 4.01 to 3.55 Å.", "The crystal's gap in r²SCAN is 0.44 eV, and the vacancy leaves no level deep in it, and no free electrons or holes. Its filled levels lie in the valence band or near it, so any electrons that it frees lie that low, which doesn't rule out a deep donor.", "A learned potential (PET-OMat) gave DFT its first guess, and found no other low minimum by pushing the atoms around this vacancy. From the undistorted crystal, DFT reached the same energy."]}, "run_times": {"this_property": ["The learned potential PET-OMat, relaxations of a supercell with a vacancy (63 atoms, 1 defect position): 46 s on 16 vCPUs (AMD EPYC).", "r²SCAN relaxation in a fixed cell, 3 runs (9 k-points): from 22 s (63 atoms, 5 steps) to 64 s (64 atoms, 5 steps) on 16 vCPUs, summing to 2.1 min.", "r²SCAN single point, 6 runs (63 atoms): from 31 s to 2.0 min (both of those: 9 k-points, spin-polarised) on 16 vCPUs, summing to 5.8 min.", "r²SCAN single point (8 atoms, 72 k-points): 7 s on 4 vCPUs (Intel Xeon).", "Together these used 2.3 vCPU-hours.", "Its runs, timed or not, include those on the perfect crystal, but not any shared ones behind its element's energy."]}}